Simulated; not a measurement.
{"formula": "AlN", "space_group": "P6_3mc", "property": "optical phonons", "units": {"highest phonon at Γ with LO–TO splitting": "cm⁻¹", "TO phonon at Γ": "cm⁻¹", "LO phonon at Γ": "cm⁻¹", "highest phonon at Γ without LO–TO splitting": "cm⁻¹"}, "notes": ["The starting structure is a measured one from the Crystallography Open Database, with 4 atoms in the primitive cell.", "A method without structure_from relaxed the crystal itself. Its time sums all of its runs on this crystal, with any search of magnetic orders. A method with structure_from starts from that ground state, whose runs its time leaves out, and so does one with relaxed_again_from, which then relaxes the crystal by its own method. Runs on elements and free atoms, which many crystals share, are mostly left out too. Machines differ, so like runs' times can differ severalfold. K-points are counted before symmetry."], "calculated": {"learned potentials": [{"method": "PET-MAD, harmonic, on a structure that the potential relaxed and DFT didn't", "program": "the learned potential PET-MAD", "relaxed_again_from": "r²SCAN", "calculation": "harmonic phonons in a learned potential", "values": {"highest phonon at Γ without LO–TO splitting": 732}, "vCPU_hours": 0.046, "longest_run": "phonopy, phonon dispersion from given force constants (4 atoms): 2 s on 4 vCPUs (Intel Xeon)"}, {"method": "PET-OMAD, harmonic, on a structure that the potential relaxed and DFT didn't", "program": "the learned potential PET-OMAD", "relaxed_again_from": "r²SCAN", "calculation": "harmonic phonons in a learned potential", "values": {"highest phonon at Γ without LO–TO splitting": 712}, "vCPU_hours": 0.038, "longest_run": "phonopy, phonon spectrum and thermal properties from given force constants (4 atoms): 2 s on 4 vCPUs (Intel Xeon)"}, {"method": "PET-OMat, harmonic, on a structure that the potential relaxed and DFT didn't", "program": "the learned potential PET-OMat", "relaxed_again_from": "r²SCAN", "calculation": "harmonic phonons in a learned potential", "values": {"highest phonon at Γ without LO–TO splitting": 705}, "vCPU_hours": 0.037, "longest_run": "phonopy, phonon spectrum and thermal properties from given force constants (4 atoms): 2 s on 4 vCPUs (Intel Xeon)"}], "the local density approximation": [{"method": "LDA", "program": "our DFT code", "structure_from": "LDA", "calculation": "the dielectric response", "qualified_as": {"TO phonon at Γ": "the highest polar mode's", "LO phonon at Γ": "the highest of several in any direction"}, "values": {"highest phonon at Γ with LO–TO splitting": 916, "TO phonon at Γ": 678, "LO phonon at Γ": 916}, "vCPU_hours": 0.013, "longest_run": "Our DFT code, LDA DFPT Γ-point phonons, permittivity and Born charges with their ground state (4 atoms, 320 k-points, 384-point k-mesh for the field's response in a reduced basis): 12 s on 4 vCPUs (Intel Xeon)"}, {"method": "LDA", "program": "our DFT code", "structure_from": "LDA", "calculation": "lattice dynamics at Γ", "values": {"highest phonon at Γ without LO–TO splitting": 730}, "vCPU_hours": 0.0044, "longest_run": "Our DFT code, LDA DFPT Γ-point phonons with their ground state (4 atoms, 320 k-points): 4 s on 4 vCPUs (Intel Xeon)"}], "GGAs": [{"method": "AM05", "program": "VASP 6.6.1", "structure_from": "AM05", "calculation": "lattice dynamics at Γ", "values": {"highest phonon at Γ without LO–TO splitting": 715}}, {"method": "BLYP", "program": "our DFT code", "structure_from": "BLYP", "calculation": "the dielectric response", "qualified_as": {"TO phonon at Γ": "the highest polar mode's", "LO phonon at Γ": "the highest of several in any direction"}, "values": {"highest phonon at Γ with LO–TO splitting": 878, "TO phonon at Γ": 635, "LO phonon at Γ": 878}, "vCPU_hours": 0.014, "longest_run": "Our DFT code, BLYP DFPT Γ-point phonons, permittivity and Born charges with their ground state (4 atoms, 320 k-points, 384-point k-mesh for the field's response in a reduced basis): 13 s on 4 vCPUs (Intel Xeon)"}, {"method": "BLYP", "program": "our DFT code", "structure_from": "BLYP", "calculation": "lattice dynamics at Γ", "values": {"highest phonon at Γ without LO–TO splitting": 708}, "vCPU_hours": 0.0044, "longest_run": "Our DFT code, BLYP DFPT Γ-point phonons with their ground state (4 atoms, 320 k-points): 4 s on 4 vCPUs (Intel Xeon)"}, {"method": "PBE", "program": "our DFT code", "structure_from": "PBE", "calculation": "the dielectric response", "qualified_as": {"TO phonon at Γ": "the highest polar mode's", "LO phonon at Γ": "the highest of several in any direction"}, "values": {"highest phonon at Γ with LO–TO splitting": 882, "TO phonon at Γ": 648, "LO phonon at Γ": 882}, "vCPU_hours": 0.023, "longest_run": "Our DFT code, PBE DFPT Γ-point phonons, permittivity and Born charges with their ground state (4 atoms, 320 k-points, 384-point k-mesh for the field's response in a reduced basis): 21 s on 4 vCPUs (Intel Xeon)"}, {"method": "PBE", "program": "our DFT code", "structure_from": "PBE", "calculation": "lattice dynamics at Γ", "values": {"highest phonon at Γ without LO–TO splitting": 705}, "vCPU_hours": 0.017, "longest_run": "Our DFT code, PBE DFPT Γ-point phonons with their ground state (4 atoms, 320 k-points): 15 s on 4 vCPUs (Intel Xeon)"}, {"method": "PBEsol", "program": "our DFT code", "structure_from": "PBEsol", "calculation": "the dielectric response", "qualified_as": {"TO phonon at Γ": "the highest polar mode's", "LO phonon at Γ": "the highest of several in any direction"}, "values": {"highest phonon at Γ with LO–TO splitting": 895, "TO phonon at Γ": 662, "LO phonon at Γ": 895}, "vCPU_hours": 0.012, "longest_run": "Our DFT code, PBEsol DFPT Γ-point phonons, permittivity and Born charges with their ground state (4 atoms, 320 k-points, 384-point k-mesh for the field's response in a reduced basis): 11 s on 4 vCPUs (Intel Xeon)"}, {"method": "PBEsol", "program": "our DFT code", "structure_from": "PBEsol", "calculation": "lattice dynamics at Γ", "values": {"highest phonon at Γ without LO–TO splitting": 713}, "vCPU_hours": 0.0044, "longest_run": "Our DFT code, PBEsol DFPT Γ-point phonons with their ground state (4 atoms, 320 k-points): 4 s on 4 vCPUs (Intel Xeon)"}, {"method": "PBEsol, harmonic, on the crystal relaxed again in that", "program": "our DFT code", "relaxed_again_from": "r²SCAN", "calculation": "harmonic phonons", "values": {"highest phonon at Γ without LO–TO splitting": 713, "highest phonon at Γ with LO–TO splitting": 895}, "vCPU_hours": 0.64, "longest_run": "Our DFT code, PBEsol single point (16 atoms, 128 k-points): 24 s on 4 vCPUs (Intel Xeon)"}, {"method": "revPBE", "program": "our DFT code", "structure_from": "revPBE", "calculation": "the dielectric response", "qualified_as": {"TO phonon at Γ": "the highest polar mode's", "LO phonon at Γ": "the highest of several in any direction"}, "values": {"highest phonon at Γ with LO–TO splitting": 872, "TO phonon at Γ": 639, "LO phonon at Γ": 872}, "vCPU_hours": 0.011, "longest_run": "Our DFT code, revPBE DFPT Γ-point phonons, permittivity and Born charges with their ground state (4 atoms, 245 k-points, 384-point k-mesh for the field's response in a reduced basis): 10 s on 4 vCPUs (Intel Xeon)"}, {"method": "revPBE", "program": "our DFT code", "structure_from": "revPBE", "calculation": "lattice dynamics at Γ", "values": {"highest phonon at Γ without LO–TO splitting": 697}, "vCPU_hours": 0.0033, "longest_run": "Our DFT code, revPBE DFPT Γ-point phonons with their ground state (4 atoms, 245 k-points): 3 s on 4 vCPUs (Intel Xeon)"}, {"method": "RPBE", "program": "our DFT code", "structure_from": "RPBE", "calculation": "the dielectric response", "qualified_as": {"TO phonon at Γ": "the highest polar mode's", "LO phonon at Γ": "the highest of several in any direction"}, "values": {"highest phonon at Γ with LO–TO splitting": 869, "TO phonon at Γ": 636, "LO phonon at Γ": 869}, "vCPU_hours": 0.012, "longest_run": "Our DFT code, RPBE DFPT Γ-point phonons, permittivity and Born charges with their ground state (4 atoms, 245 k-points, 384-point k-mesh for the field's response in a reduced basis): 11 s on 4 vCPUs (Intel Xeon)"}, {"method": "RPBE", "program": "our DFT code", "structure_from": "RPBE", "calculation": "lattice dynamics at Γ", "values": {"highest phonon at Γ without LO–TO splitting": 695}, "vCPU_hours": 0.0033, "longest_run": "Our DFT code, RPBE DFPT Γ-point phonons with their ground state (4 atoms, 245 k-points): 3 s on 4 vCPUs (Intel Xeon)"}], "GGAs with dispersion forces": [{"method": "BEEF-vdW", "program": "VASP 6.6.1", "structure_from": "BEEF-vdW", "calculation": "lattice dynamics at Γ", "values": {"highest phonon at Γ without LO–TO splitting": 713}}, {"method": "optB86b-vdW", "program": "VASP 6.6.1", "structure_from": "optB86b-vdW", "calculation": "lattice dynamics at Γ", "values": {"highest phonon at Γ without LO–TO splitting": 715}}, {"method": "optB88-vdW", "program": "VASP 6.6.1", "structure_from": "optB88-vdW", "calculation": "lattice dynamics at Γ", "values": {"highest phonon at Γ without LO–TO splitting": 717}}, {"method": "PBE+D3", "program": "our DFT code", "structure_from": "PBE+D3", "calculation": "the dielectric response", "qualified_as": {"TO phonon at Γ": "the highest polar mode's", "LO phonon at Γ": "the highest of several in any direction"}, "values": {"highest phonon at Γ with LO–TO splitting": 903, "TO phonon at Γ": 668, "LO phonon at Γ": 903}, "vCPU_hours": 0.014, "longest_run": "Our DFT code, PBE+D3 DFPT Γ-point phonons, permittivity and Born charges with their ground state (4 atoms, 320 k-points, 384-point k-mesh for the field's response in a reduced basis): 13 s on 4 vCPUs (Intel Xeon)"}, {"method": "PBE+D3", "program": "our DFT code", "structure_from": "PBE+D3", "calculation": "lattice dynamics at Γ", "values": {"highest phonon at Γ without LO–TO splitting": 722}, "vCPU_hours": 0.0044, "longest_run": "Our DFT code, PBE+D3 DFPT Γ-point phonons with their ground state (4 atoms, 320 k-points): 4 s on 4 vCPUs (Intel Xeon)"}, {"method": "rev-vdW-DF2", "program": "VASP 6.6.1", "structure_from": "rev-vdW-DF2", "calculation": "lattice dynamics at Γ", "values": {"highest phonon at Γ without LO–TO splitting": 715}}, {"method": "revPBE+D3", "program": "our DFT code", "structure_from": "revPBE+D3", "calculation": "the dielectric response", "qualified_as": {"TO phonon at Γ": "the highest polar mode's", "LO phonon at Γ": "the highest of several in any direction"}, "values": {"highest phonon at Γ with LO–TO splitting": 914, "TO phonon at Γ": 680, "LO phonon at Γ": 914}, "vCPU_hours": 0.042, "longest_run": "Our DFT code, revPBE+D3 DFPT Γ-point phonons, permittivity and Born charges with their ground state (4 atoms, 320 k-points, 384-point k-mesh for the field's response in a reduced basis): 38 s on 4 vCPUs (Intel Xeon)"}, {"method": "revPBE+D3", "program": "our DFT code", "structure_from": "revPBE+D3", "calculation": "lattice dynamics at Γ", "values": {"highest phonon at Γ without LO–TO splitting": 731}, "vCPU_hours": 0.0044, "longest_run": "Our DFT code, revPBE+D3 DFPT Γ-point phonons with their ground state (4 atoms, 320 k-points): 4 s on 4 vCPUs (Intel Xeon)"}, {"method": "rVV10", "program": "VASP 6.6.1", "structure_from": "rVV10", "calculation": "lattice dynamics at Γ", "values": {"highest phonon at Γ without LO–TO splitting": 707}}, {"method": "vdW-DF-cx", "program": "VASP 6.6.1", "structure_from": "vdW-DF-cx", "calculation": "lattice dynamics at Γ", "values": {"highest phonon at Γ without LO–TO splitting": 715}}, {"method": "vdW-DF2", "program": "VASP 6.6.1", "structure_from": "vdW-DF2", "calculation": "lattice dynamics at Γ", "values": {"highest phonon at Γ without LO–TO splitting": 707}}, {"method": "vdW-DF3-opt2", "program": "VASP 6.6.1", "structure_from": "vdW-DF3-opt2", "calculation": "lattice dynamics at Γ", "values": {"highest phonon at Γ without LO–TO splitting": 717}}], "meta-GGAs": [{"method": "LAK", "program": "VASP 6.6.1", "structure_from": "LAK", "calculation": "lattice dynamics at Γ", "values": {"highest phonon at Γ without LO–TO splitting": 752}}, {"method": "MS2", "program": "VASP 6.6.1", "structure_from": "MS2", "calculation": "lattice dynamics at Γ", "values": {"highest phonon at Γ without LO–TO splitting": 733}}, {"method": "OFR2", "program": "VASP 6.6.1", "structure_from": "OFR2", "calculation": "lattice dynamics at Γ", "values": {"highest phonon at Γ without LO–TO splitting": 716}}, {"method": "revTPSS", "program": "VASP 6.6.1", "structure_from": "revTPSS", "calculation": "lattice dynamics at Γ", "values": {"highest phonon at Γ without LO–TO splitting": 715}}, {"method": "r²SCAN", "program": "our DFT code", "structure_from": "r²SCAN", "calculation": "the dielectric response", "qualified_as": {"TO phonon at Γ": "the highest polar mode's", "LO phonon at Γ": "the highest of several in any direction"}, "values": {"highest phonon at Γ with LO–TO splitting": 924, "TO phonon at Γ": 677, "LO phonon at Γ": 924}, "vCPU_hours": 0.091, "longest_run": "Our DFT code, r²SCAN DFPT Γ-point phonons, permittivity and Born charges with their ground state (4 atoms, 320 k-points, 384-point k-mesh for the field's response in a reduced basis, 864-point k-mesh for the sum of the electric susceptibility): 82 s on 4 vCPUs (Intel Xeon)"}, {"method": "r²SCAN", "program": "VASP 6.6.1", "structure_from": "r²SCAN", "calculation": "the dielectric response", "qualified_as": {"TO phonon at Γ": "the highest polar mode's", "LO phonon at Γ": "the highest of several in any direction"}, "notes": ["VASP calculated the response to a field from finite fields, and the vibrations at Γ from displacements in r²SCAN, for the crystal as our DFT code relaxed it."], "values": {"highest phonon at Γ with LO–TO splitting": 924, "TO phonon at Γ": 680, "LO phonon at Γ": 924}}, {"method": "r²SCAN", "program": "our DFT code", "structure_from": "r²SCAN", "calculation": "lattice dynamics at Γ", "values": {"highest phonon at Γ without LO–TO splitting": 740}, "vCPU_hours": 0.024, "longest_run": "Our DFT code, r²SCAN DFPT Γ-point phonons with their ground state (4 atoms, 320 k-points): 22 s on 4 vCPUs (Intel Xeon)"}, {"method": "r²SCAN+D3", "program": "our DFT code", "structure_from": "r²SCAN+D3", "calculation": "the dielectric response", "qualified_as": {"TO phonon at Γ": "the highest polar mode's", "LO phonon at Γ": "the highest of several in any direction"}, "values": {"highest phonon at Γ with LO–TO splitting": 934, "TO phonon at Γ": 686, "LO phonon at Γ": 934}, "vCPU_hours": 0.099, "longest_run": "Our DFT code, r²SCAN+D3 DFPT Γ-point phonons, permittivity and Born charges with their ground state (4 atoms, 320 k-points, 384-point k-mesh for the field's response in a reduced basis): 89 s on 4 vCPUs (Intel Xeon)"}, {"method": "r²SCAN+D3", "program": "our DFT code", "structure_from": "r²SCAN+D3", "calculation": "lattice dynamics at Γ", "values": {"highest phonon at Γ without LO–TO splitting": 747}, "vCPU_hours": 0.01, "longest_run": "Our DFT code, r²SCAN+D3 DFPT Γ-point phonons with their ground state (4 atoms, 320 k-points): 9 s on 4 vCPUs (Intel Xeon)"}, {"method": "r²SCAN+D4", "program": "our DFT code", "structure_from": "r²SCAN+D4", "calculation": "the dielectric response", "qualified_as": {"TO phonon at Γ": "the highest polar mode's", "LO phonon at Γ": "the highest of several in any direction"}, "values": {"highest phonon at Γ with LO–TO splitting": 932, "TO phonon at Γ": 685, "LO phonon at Γ": 932}, "vCPU_hours": 0.093, "longest_run": "Our DFT code, r²SCAN DFPT permittivity and Born charges with their ground state (4 atoms, 320 k-points, 384-point k-mesh for the field's response in a reduced basis): 51 s on 4 vCPUs (Intel Xeon)"}, {"method": "r²SCAN+D4", "program": "our DFT code", "structure_from": "r²SCAN+D4", "calculation": "lattice dynamics at Γ", "values": {"highest phonon at Γ without LO–TO splitting": 747}, "vCPU_hours": 0.037, "longest_run": "Our DFT code, r²SCAN+D4 finite-difference Γ-point phonons with their ground state (4 atoms, 320 k-points): 33 s on 4 vCPUs (Intel Xeon)"}, {"method": "r²SCAN+rVV10", "program": "our DFT code", "structure_from": "r²SCAN+rVV10", "calculation": "the dielectric response", "qualified_as": {"TO phonon at Γ": "the highest polar mode's", "LO phonon at Γ": "the highest of several in any direction"}, "values": {"highest phonon at Γ with LO–TO splitting": 928, "TO phonon at Γ": 681, "LO phonon at Γ": 928}, "vCPU_hours": 0.053, "longest_run": "Our DFT code, r²SCAN+rVV10 finite-difference Γ-point phonons with their ground state (4 atoms, 320 k-points): 29 s on 4 vCPUs (Intel Xeon)"}, {"method": "r²SCAN+rVV10", "program": "our DFT code", "structure_from": "r²SCAN+rVV10", "calculation": "lattice dynamics at Γ", "values": {"highest phonon at Γ without LO–TO splitting": 742}, "vCPU_hours": 0.032, "longest_run": "Our DFT code, r²SCAN+rVV10 finite-difference Γ-point phonons with their ground state (4 atoms, 320 k-points): 29 s on 4 vCPUs (Intel Xeon)"}, {"method": "r²SCAN, harmonic", "program": "our DFT code", "structure_from": "r²SCAN", "calculation": "harmonic phonons", "values": {"highest phonon at Γ without LO–TO splitting": 740, "highest phonon at Γ with LO–TO splitting": 924}, "vCPU_hours": 1.3, "longest_run": "Our DFT code, r²SCAN DFPT permittivity and Born charges with their ground state (4 atoms, 320 k-points, 384-point k-mesh for the field's response in a reduced basis): 17 s on 4 vCPUs (Intel Xeon)"}, {"method": "r²SCAN-L", "program": "VASP 6.6.1", "structure_from": "r²SCAN-L", "calculation": "lattice dynamics at Γ", "values": {"highest phonon at Γ without LO–TO splitting": 732}}, {"method": "SCAN", "program": "VASP 6.6.1", "structure_from": "SCAN", "calculation": "lattice dynamics at Γ", "values": {"highest phonon at Γ without LO–TO splitting": 744}}], "hybrid functionals": [{"method": "B3LYP", "program": "our DFT code", "structure_from": "B3LYP", "calculation": "the dielectric response", "qualified_as": {"TO phonon at Γ": "the highest polar mode's", "LO phonon at Γ": "the highest of several in any direction"}, "values": {"highest phonon at Γ with LO–TO splitting": 922, "TO phonon at Γ": 663, "LO phonon at Γ": 922}, "vCPU_hours": 0.69, "longest_run": "Our DFT code, B3LYP DFPT permittivity and Born charges with their ground state (4 atoms, 320 k-points): 80 s on 16 vCPUs (Intel Xeon)"}, {"method": "B3LYP", "program": "our DFT code", "structure_from": "B3LYP", "calculation": "lattice dynamics at Γ", "values": {"highest phonon at Γ without LO–TO splitting": 744}, "vCPU_hours": 0.17, "longest_run": "Our DFT code, B3LYP DFPT Γ-point phonons with their ground state (4 atoms, 320 k-points): 39 s on 16 vCPUs (Intel Xeon)"}, {"method": "HSE06", "program": "our DFT code", "structure_from": "HSE06", "calculation": "the dielectric response", "qualified_as": {"TO phonon at Γ": "the highest polar mode's", "LO phonon at Γ": "the highest of several in any direction"}, "values": {"highest phonon at Γ with LO–TO splitting": 930, "TO phonon at Γ": 679, "LO phonon at Γ": 930}, "vCPU_hours": 0.4, "longest_run": "Our DFT code, HSE06 DFPT Γ-point phonons with their ground state (4 atoms, 320 k-points): 54 s on 16 vCPUs (Intel Xeon)"}, {"method": "HSE06", "program": "our DFT code", "structure_from": "HSE06", "calculation": "lattice dynamics at Γ", "values": {"highest phonon at Γ without LO–TO splitting": 745}, "vCPU_hours": 0.24, "longest_run": "Our DFT code, HSE06 DFPT Γ-point phonons with their ground state (4 atoms, 320 k-points): 54 s on 16 vCPUs (Intel Xeon)"}, {"method": "HSE06+D3", "program": "our DFT code", "structure_from": "HSE06+D3", "calculation": "the dielectric response", "qualified_as": {"TO phonon at Γ": "the highest polar mode's", "LO phonon at Γ": "the highest of several in any direction"}, "values": {"highest phonon at Γ with LO–TO splitting": 953, "TO phonon at Γ": 702, "LO phonon at Γ": 953}, "vCPU_hours": 0.6, "longest_run": "Our DFT code, HSE06+D3 DFPT Γ-point phonons with their ground state (4 atoms, 320 k-points): 88 s on 16 vCPUs (Intel Xeon)"}, {"method": "HSE06+D3", "program": "our DFT code", "structure_from": "HSE06+D3", "calculation": "lattice dynamics at Γ", "values": {"highest phonon at Γ without LO–TO splitting": 763}, "vCPU_hours": 0.39, "longest_run": "Our DFT code, HSE06+D3 DFPT Γ-point phonons with their ground state (4 atoms, 320 k-points): 88 s on 16 vCPUs (Intel Xeon)"}, {"method": "HSEsol", "program": "our DFT code", "structure_from": "HSEsol", "calculation": "the dielectric response", "qualified_as": {"TO phonon at Γ": "the highest polar mode's", "LO phonon at Γ": "the highest of several in any direction"}, "values": {"highest phonon at Γ with LO–TO splitting": 940, "TO phonon at Γ": 688, "LO phonon at Γ": 940}, "vCPU_hours": 0.93, "longest_run": "Our DFT code, HSEsol DFPT permittivity and Born charges with their ground state (4 atoms, 75 k-points, 144-point k-mesh for the field's response in a reduced basis, 48-point k-mesh for the exact exchange in that response): 1.9 min on 16 vCPUs (Intel Xeon)"}, {"method": "HSEsol", "program": "our DFT code", "structure_from": "HSEsol", "calculation": "lattice dynamics at Γ", "values": {"highest phonon at Γ without LO–TO splitting": 751}, "vCPU_hours": 0.4, "longest_run": "Our DFT code, HSEsol DFPT Γ-point phonons with their ground state (4 atoms, 320 k-points): 89 s on 16 vCPUs (Intel Xeon)"}, {"method": "PBE0", "program": "our DFT code", "structure_from": "PBE0", "calculation": "the dielectric response", "qualified_as": {"TO phonon at Γ": "the highest polar mode's", "LO phonon at Γ": "the highest of several in any direction"}, "values": {"highest phonon at Γ with LO–TO splitting": 932, "TO phonon at Γ": 679, "LO phonon at Γ": 932}, "vCPU_hours": 1.2, "longest_run": "Our DFT code, PBE0 DFPT permittivity and Born charges with their ground state (4 atoms, 320 k-points): 2.8 min on 16 vCPUs (Intel Xeon)"}, {"method": "PBE0", "program": "our DFT code", "structure_from": "PBE0", "calculation": "lattice dynamics at Γ", "values": {"highest phonon at Γ without LO–TO splitting": 746}, "vCPU_hours": 0.4, "longest_run": "Our DFT code, PBE0 DFPT Γ-point phonons with their ground state (4 atoms, 320 k-points): 89 s on 16 vCPUs (Intel Xeon)"}, {"method": "r²SCAN0", "program": "our DFT code", "structure_from": "r²SCAN0", "calculation": "the dielectric response", "qualified_as": {"TO phonon at Γ": "the highest polar mode's", "LO phonon at Γ": "the highest of several in any direction"}, "values": {"highest phonon at Γ with LO–TO splitting": 955, "TO phonon at Γ": 694, "LO phonon at Γ": 955}, "vCPU_hours": 0.82, "longest_run": "Our DFT code, r²SCAN0 DFPT permittivity and Born charges with their ground state (4 atoms, 320 k-points): 88 s on 16 vCPUs (Intel Xeon)"}, {"method": "r²SCAN0", "program": "our DFT code", "structure_from": "r²SCAN0", "calculation": "lattice dynamics at Γ", "values": {"highest phonon at Γ without LO–TO splitting": 766}, "vCPU_hours": 0.26, "longest_run": "Our DFT code, r²SCAN0 DFPT Γ-point phonons with their ground state (4 atoms, 320 k-points): 58 s on 16 vCPUs (Intel Xeon)"}, {"method": "r²SCANh", "program": "our DFT code", "structure_from": "r²SCANh", "calculation": "the dielectric response", "qualified_as": {"TO phonon at Γ": "the highest polar mode's", "LO phonon at Γ": "the highest of several in any direction"}, "values": {"highest phonon at Γ with LO–TO splitting": 937, "TO phonon at Γ": 684, "LO phonon at Γ": 937}, "vCPU_hours": 0.73, "longest_run": "Our DFT code, r²SCANh DFPT Γ-point phonons with their ground state (4 atoms, 320 k-points): 85 s on 16 vCPUs (Intel Xeon)"}, {"method": "r²SCANh", "program": "our DFT code", "structure_from": "r²SCANh", "calculation": "lattice dynamics at Γ", "values": {"highest phonon at Γ without LO–TO splitting": 750}, "vCPU_hours": 0.38, "longest_run": "Our DFT code, r²SCANh DFPT Γ-point phonons with their ground state (4 atoms, 320 k-points): 85 s on 16 vCPUs (Intel Xeon)"}]}}